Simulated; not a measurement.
{"formula": "AgCuPtF6", "space_group": "P4_2nm", "property": "phonon spectrum", "method": {"name": "harmonic phonons by finite displacements in r²SCAN", "program": "Our DFT code for the forces and phonopy 4.13 for the interpolation, with our own scripts for the force constants and sums", "known_error": "In our tests of r²SCAN, 11 of 136 crystals with a measured structure had an imaginary mode, and in 7 crystals whose lowest mode was at 20i to 73i cm⁻¹, VASP's lay within 9 cm⁻¹ of it."}, "notes": ["The force constants are from frozen waves at 6 distinct wavevectors, on a superlattice that is at least 9 Å across.", "The LO–TO splitting is from Born charges and ε∞ found by perturbation theory in our DFT code with r²SCAN.", "The zone's boundary is listed only where a wave doubles the cell.", "The dispersion's lines are in the reciprocal axes of the conventional cell, and run from Γ up to the wave that doubles the primitive cell. A point with * is interpolated, which is least sure for the lowest branches, and can make a real mode imaginary. At ζ = 0 the longitudinal modes have their shift for that direction. On a superlattice under 10 Å across, a low mode with * can be off by half or more, as one was in our test of HfVGe.", "A negative frequency is an imaginary one.", "The values leave out spin–orbit coupling.", "The remaining notes are on the crystal's structure and ground state.", "r²SCAN puts Cu's and Ag's filled d levels too high, so such a compound's gap is typically 1 to 2 eV too narrow, and can close."], "caution": "Some of these results are doubtful; see the notes after them.", "values": {"has_imaginary_modes": true, "most_imaginary_frequency_cm-1": -13, "most_imaginary_at": "M", "highest_frequency_cm-1": 522, "optical_frequencies_at_gamma_cm-1": [24, 24, 25, 45, 45, 59, 73, 73, 94, 108, 116, 126, 126, 142, 142, 153, 162, 163, 165, 170, 170, 175, 175, 204, 204, 218, 220, 220, 221, 222, 222, 233, 233, 247, 247, 258, 261, 284, 291, 414, 414, 423, 426, 442, 447, 479, 479, 491, 496, 496, 517], "frequencies_at_zone_boundary_cm-1": {"M": [-13, -13, 41, 41, 55, 55, 56, 56, 95, 95, 96, 96, 106, 106, 115, 115, 142, 142, 145, 145, 157, 157, 157, 157, 181, 181, 199, 199, 215, 215, 216, 216, 228, 228, 246, 246, 252, 252, 261, 261, 290, 290, 411, 411, 417, 417, 450, 450, 481, 481, 499, 499, 499, 499], "Z": [-5, -5, 21, 21, 44, 44, 45, 45, 67, 67, 80, 80, 108, 108, 122, 122, 144, 144, 164, 164, 165, 165, 170, 170, 175, 175, 203, 203, 216, 216, 219, 219, 222, 222, 235, 235, 249, 249, 266, 266, 285, 285, 414, 414, 428, 428, 444, 444, 480, 480, 495, 495, 514, 514], "A": [21, 21, 34, 34, 56, 56, 56, 67, 91, 91, 94, 95, 98, 108, 123, 123, 140, 140, 140, 143, 150, 158, 158, 168, 187, 187, 197, 201, 206, 206, 208, 221, 229, 229, 244, 244, 257, 257, 262, 264, 273, 302, 409, 415, 417, 417, 448, 452, 482, 482, 497, 498, 498, 501], "R": [34, 34, 48, 48, 57, 57, 75, 75, 80, 80, 97, 97, 110, 110, 123, 123, 127, 127, 136, 136, 144, 144, 164, 164, 176, 176, 200, 200, 211, 211, 217, 217, 230, 230, 247, 247, 258, 258, 273, 273, 277, 277, 403, 403, 411, 411, 437, 437, 475, 475, 502, 502, 522, 522], "X": [36, 36, 49, 49, 58, 58, 70, 70, 86, 86, 93, 93, 109, 109, 120, 120, 127, 127, 141, 141, 146, 146, 159, 159, 172, 172, 205, 205, 208, 208, 220, 220, 238, 238, 244, 244, 252, 252, 273, 273, 277, 277, 404, 404, 409, 409, 437, 437, 475, 475, 504, 504, 521, 521]}, "dispersion_cm-1": {"(ζ, 0, 0)": {"ζ = 0": [0, 0, 0, 24, 24, 25, 45, 46, 59, 73, 74, 94, 108, 116, 126, 127, 142, 144, 153, 162, 163, 165, 170, 170, 175, 176, 204, 207, 218, 220, 221, 221, 222, 222, 233, 233, 247, 250, 258, 261, 284, 291, 414, 416, 423, 426, 442, 447, 479, 490, 491, 496, 506, 517], "ζ = 1/24*": [-2, 6, 10, 21, 25, 30, 46, 46, 60, 73, 74, 94, 108, 116, 126, 127, 142, 144, 153, 162, 163, 165, 170, 170, 175, 175, 204, 207, 217, 220, 221, 221, 222, 223, 234, 234, 247, 250, 258, 261, 284, 290, 414, 416, 423, 426, 441, 447, 479, 490, 492, 496, 506, 517], "ζ = 1/4*": [20, 31, 31, 44, 45, 49, 57, 62, 64, 79, 80, 88, 107, 111, 122, 125, 139, 143, 148, 155, 156, 157, 162, 165, 171, 171, 205, 207, 212, 213, 215, 219, 228, 231, 240, 242, 251, 253, 263, 266, 283, 283, 408, 412, 421, 425, 426, 435, 481, 486, 496, 507, 513, 514], "ζ = 1/2": [36, 36, 49, 49, 58, 58, 70, 70, 86, 86, 93, 93, 109, 109, 120, 120, 127, 127, 141, 141, 146, 146, 159, 159, 172, 172, 205, 205, 208, 208, 220, 220, 238, 238, 244, 244, 252, 252, 273, 273, 277, 277, 404, 404, 409, 409, 437, 437, 475, 475, 504, 504, 521, 521]}, "(ζ, ζ, 0)": {"ζ = 0": [0, 0, 0, 24, 24, 25, 45, 46, 59, 73, 74, 94, 108, 116, 126, 127, 142, 144, 153, 162, 163, 165, 170, 170, 175, 176, 204, 207, 218, 220, 221, 221, 222, 222, 233, 233, 247, 250, 258, 261, 284, 291, 414, 416, 423, 426, 442, 447, 479, 490, 491, 496, 506, 517], "ζ = 1/4*": [-13, 25, 29, 45, 50, 55, 71, 72, 79, 81, 84, 91, 107, 110, 119, 124, 131, 139, 144, 149, 151, 156, 160, 163, 172, 177, 200, 204, 211, 217, 220, 221, 231, 231, 238, 246, 247, 259, 263, 268, 278, 286, 405, 410, 416, 425, 430, 439, 478, 495, 497, 500, 508, 515], "ζ = 1/3*": [-13, 31, 33, 49, 50, 57, 65, 70, 83, 89, 90, 90, 100, 108, 120, 123, 138, 140, 144, 146, 150, 158, 159, 161, 167, 179, 199, 201, 210, 217, 219, 223, 230, 230, 242, 247, 249, 257, 262, 267, 283, 287, 406, 409, 417, 423, 430, 444, 479, 495, 498, 498, 505, 510], "ζ = 1/2": [-13, -13, 41, 41, 55, 55, 56, 56, 95, 95, 96, 96, 106, 106, 115, 115, 142, 142, 145, 145, 157, 157, 157, 157, 181, 181, 199, 199, 215, 215, 216, 216, 228, 228, 246, 246, 252, 252, 261, 261, 290, 290, 411, 411, 417, 417, 450, 450, 481, 481, 499, 499, 499, 499]}, "(0, 0, ζ)": {"ζ = 0": [0, 0, 0, 24, 24, 25, 45, 45, 59, 73, 73, 94, 108, 119, 126, 126, 142, 142, 153, 162, 165, 169, 170, 170, 175, 175, 204, 204, 218, 220, 220, 221, 222, 224, 233, 233, 247, 247, 258, 264, 289, 291, 414, 414, 423, 433, 442, 448, 479, 479, 496, 496, 510, 517], "ζ = 1/4*": [-4, -4, 22, 22, 32, 35, 44, 44, 55, 76, 76, 91, 103, 116, 124, 124, 143, 143, 158, 162, 165, 169, 170, 170, 175, 175, 204, 204, 218, 218, 218, 220, 222, 224, 234, 234, 248, 248, 261, 266, 287, 289, 414, 414, 424, 432, 443, 447, 479, 479, 496, 496, 511, 516], "ζ = 1/2": [-5, -5, 21, 21, 44, 44, 45, 45, 67, 67, 80, 80, 108, 108, 122, 122, 144, 144, 164, 164, 165, 165, 170, 170, 175, 175, 203, 203, 216, 216, 219, 219, 222, 222, 235, 235, 249, 249, 266, 266, 285, 285, 414, 414, 428, 428, 444, 444, 480, 480, 495, 495, 514, 514]}}, "density_of_states": {"bin_width_cm-1": 40, "percent_of_modes": [5, 11, 10, 14, 9, 15, 12, 2, 0, 0, 10, 2, 9, 0], "percent_imaginary": 0.2}, "mean_frequency_cm-1": null, "zero_point_energy_meV_per_atom": null, "vibrational_entropy_J_per_K_mol_atoms": null, "isochoric_heat_capacity_J_per_K_mol_atoms": null}, "structure": {"cell": {"a": 4.989, "c": 9.993}, "sites": [["Ag", "2a", 0, 0, 0], ["Cu", "2a", 0, 0, 0.3258], ["Pt", "2a", 0, 0, 0.6675], ["F", "4c", 0.1749, 0.1749, 0.5103], ["F", "4c", 0.2057, 0.2057, 0.8068], ["F", "4c", 0.217, 0.217, 0.1819]], "relaxed_in": "r²SCAN", "starting_structure": "a calculated one from the Alexandria database"}, "ground_state": {"method": "r²SCAN", "program": "our DFT code", "energy_above_hull_meV_per_atom": 119, "magnetic_order": "none"}, "notes_on_the_results": {"notes": ["There are imaginary modes at 2 of the 6 wavevectors that were calculated. The lowest calculated mode is 13i cm⁻¹ at M. It has 60% of its kinetic energy on Ag and 24% on F, and moves the atoms mostly perpendicular to c. Ag moves furthest. So the crystal would probably distort at 0 K, unless zero-point motion prevents it. Heat can make such a structure stable, which harmonic phonons can't show.", "The optical frequencies at Γ are without the shift of the longitudinal modes, which takes none above the highest.", "The sums over the modes don't count as values, since they need every mode to be real. With every imaginary mode, which is 0.2% of all, taken as a real one of the same size, the sums over the zone give a mean frequency of 223 cm⁻¹, a zero-point energy of 41.5 meV per atom, and at 298 K an entropy of 31.2 and a heat capacity of 22.1 J/(K·mol of atoms). The lowest gap in the spectrum runs from 187 to 197 cm⁻¹."]}, "run_times": {"this_property": ["Our DFT code, r²SCAN single point (18 atoms, 288 k-points): 89 s on 4 vCPUs (Intel Xeon).", "Our DFT code, r²SCAN single point, 74 runs: from 23 s (18 atoms, 288 k-points) to 3.9 min (36 atoms, 144 k-points) on 16 vCPUs, summing to 2.4 h.", "Our DFT code, r²SCAN DFPT permittivity and Born charges with their ground state (18 atoms, 192 k-points, further k-points of its own for the field's response): 3.0 min on 16 vCPUs (Intel Xeon).", "phonopy, phonon spectrum and thermal properties from given force constants (18 atoms): 5 s on 4 vCPUs (Intel Xeon).", "phonopy, phonon density of states from given force constants (18 atoms): 2 s on 4 vCPUs (Intel Xeon).", "phonopy, phonon dispersion from given force constants (18 atoms): 1 s on 4 vCPUs (Intel Xeon).", "Together these used 39 vCPU-hours."]}}